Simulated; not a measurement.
{"formula": "Ca6SnO8", "space_group": "Fm-3m", "property": "point defect", "of": {"defect": "Al on Sn's site"}, "method": {"name": "HSE06 supercell at one k-point, with the atoms held where r²SCAN left them after a search in PBEsol, and corrected for its size", "program": "VASP 6.6.1, with our DFT code for the band gap and the permittivities, and pydefect 0.10.1 for the correction", "known_error": "Only two deep acceptors' levels were checked, which were 0.06 and 0.13 eV deeper than measured; it binds localised holes less deeply than our study in r²SCAN, by up to 2 eV in the widest gaps."}, "notes": ["VASP then ran HSE06 on four of the defect's structures and on the perfect cell, with the atoms held. Those are the states that were stable in r²SCAN or might become so, and the hybrid hasn't tested any other charge. The valence-band top is the perfect cell's highest level, moved by r²SCAN's step from its k-point to the true top, and the gap of 4.9 eV is HSE06's by our DFT code. These values leave out spin–orbit coupling, which hardly changes the ground state's gap.", "This Al has no valence electron left to give once the defect's charge is −1, so at +1 the further holes are on the host's atoms. Only the nearest neighbours are listed, so longer bonds may be left out.", "The remaining notes are on the crystal's structure and ground state.", "The gap in r²SCAN is typically 20 to 30% too narrow, by our tests."], "caution": "Some of these results are doubtful; see the notes after them.", "values": {"host_band_gap_eV": 4.9, "stable_charges": [1, 0, -1], "transition_levels": [{"charges": "+1/0", "above_valence_band_eV": 1.05, "below_conduction_band_eV": 3.86}, {"charges": "0/-1", "above_valence_band_eV": 1.11, "below_conduction_band_eV": 3.8}]}, "structure": {"cell": {"a": 9.521}, "sites": [["Ca", "24d", 0, 0.25, 0.25], ["Sn", "4a", 0, 0, 0], ["O", "8c", 0.25, 0.25, 0.25], ["O", "24e", 0.2208, 0, 0]], "relaxed_in": "r²SCAN", "starting_structure": "a calculated one, made by putting other elements into a structure from the Materials Project or the Crystallography Open Database and relaxing it with the learned potential PET-OMat"}, "ground_state": {"method": "r²SCAN", "program": "our DFT code", "energy_above_hull_meV_per_atom": 14, "magnetic_order": "none"}, "notes_on_the_results": {"notes": ["Charges from +3 to −1 were calculated, in a supercell of 60 atoms whose images lie 9.5 Å apart. There, at one mean-value k-point, away from Γ, VASP relaxed 17 defect structures with PBEsol, and then, with r²SCAN, the best at each charge that the defect held. A relaxation stops, often at its first step in the second functional, once it is predicted to gain under 4 meV more in the first or 8 meV in the second, and that gain is counted. One that runs out of steps may have up to 50 meV left. The size correction (after Kumagai and Oba) uses a static permittivity of 11.1.", "As the Fermi level rises through the gap, the defect's charge goes from +1 to 0, then −1. (+1/0) lies 1.05 eV above the valence-band top and 3.86 eV below the conduction-band bottom. (0/−1) lies 1.11 eV above the valence-band top and 3.80 eV below the conduction-band bottom.", "Counting from the valence-band top, the study from r²SCAN's energies, in the same gap, has (+1/0) unsettled at 0.26 eV; (0/−1) at 1.62 eV. That study's energy at a charge of 0 isn't plain r²SCAN's, whose self-interaction tends to spread a carrier. The trapped hole's energy is taken from its orbital, as calculated in the same structure without that carrier.", "At a charge of −1, it has 6 O at 2.00 Å, where Sn had 6 O at 2.10 Å. At a charge of 0, with one unpaired electron and 94% of the atoms' spin on two O, it has 6 O at 1.91 to 2.01 Å, where Sn had 6 O at 2.10 Å. At a charge of +1, it has 6 O at 1.83 to 1.99 Å, where Sn had 6 O at 2.10 Å, and lies 0.3 Å off the site, and 2 O atoms have moved 0.7 Å off their sites, and two O have formed a bond of 1.54 Å.", "With self-interaction taken out, the study in r²SCAN traps a hole 1.62 eV from the valence-band top, at a charge of 0. Methods can differ by half an eV or more on such a carrier, even on one structure.", "The charge 0 is stable by only 0.03 eV, which is within this method's error, so it may not be stable at all. In the study in r²SCAN, the last hole at a charge of +1 is bound hardly more deeply, if at all, than one that traps itself in the perfect crystal, which gains 0.58 eV with its self-interaction avoided. So it may belong or pass to the host, and that charge may not be stable. HSE06 often makes so wide a gap too narrow, by a few tenths of an eV or, in the widest, by over 2 eV, so levels may lie further from one edge or both than is given, and one just inside the true gap may be missed."]}, "run_times": {"this_property": ["Our DFT code, r²SCAN single point (15 atoms, 4×4×4 k-mesh): 5 s on 4 vCPUs (Intel Xeon).", "Our DFT code, HSE06 single point with band energies (15 atoms, 3×3×3 k-mesh, bands at 1 k-point): 18 s on 16 vCPUs (AMD EPYC).", "Our DFT code, r²SCAN single point with band energies (15 atoms, 5×5×5 k-mesh, bands at 4 k-points): 10 s on 4 vCPUs (AMD EPYC).", "Our DFT code, r²SCAN DFPT Γ-point phonons, permittivity and Born charges with their ground state (15 atoms, 4×4×4 k-mesh, further k-points of its own for the field's response): 35 s on 16 vCPUs (Intel Xeon).", "pydefect, finite-size charge corrections, 25 runs: 2 to 5 s each on 4 vCPUs (AMD EPYC), summing to 72 s.", "Its runs, timed or not, include those on the perfect crystal, and the semilocal search for the defect's structures."]}}